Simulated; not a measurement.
{"formula": "In4BrCl3", "space_group": "Pmn2_1", "property": "Bader charges", "method": {"name": "r²SCAN+rVV10, with Bader's analysis of the density", "program": "our DFT code", "known_error": "In our tests on over 100 crystals, our DFT code's and VASP's mean charges of an element differed by 0.01 e in the median, and by about 0.3 e at most, in perchlorates, where our DFT code's match a calculation with all the electrons."}, "notes": ["A Bader charge is not an oxidation state: in a salt it's usually smaller, and in an alloy it also counts how the atoms share the space.", "Our own script averages the atoms' charges, and gives any maximum of the density on a bond between two like atoms of a non-metal or metalloid to those atoms.", "The remaining notes are on the crystal's structure and ground state.", "The gap of a halide in r²SCAN+rVV10 is typically 25 to 35% too narrow, by our tests."], "values": {"mean_charges_e": {"In": 0.73, "Br": -0.68, "Cl": -0.74}, "mean_basin_volumes_Å3": {"In": 31.0, "Br": 33.0, "Cl": 28.4}}, "structure": {"cell": {"a": 11.804, "b": 6.642, "c": 6.179}, "sites": [["In", "2a", 0, 0.2004, 0.0048], ["In", "2a", 0, 0.7619, 0.5], ["In", "4b", 0.2358, 0.7695, 0.9615], ["Br", "2a", 0, 0.3208, 0.5403], ["Cl", "2a", 0, 0.6232, 0.0543], ["Cl", "4b", 0.2502, 0.6521, 0.4114]], "relaxed_in": "r²SCAN+rVV10", "starting_structure": "a calculated one from the Alexandria database"}, "ground_state": {"method": "r²SCAN+rVV10", "program": "our DFT code", "energy_above_hull_meV_per_atom": 31, "magnetic_order": "none"}, "run_times": {"this_property": ["Our DFT code, r²SCAN+rVV10 single point with Bader charges (16 atoms, 72 k-points): 58 s on 4 vCPUs (Intel Xeon)."]}}